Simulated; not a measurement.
{"series": "Guests put into the same voids of amorphous Ta₅₀Si₂₀N₃₀, in which only the guest changes", "guest": "Sb", "host": "amorphous Ta₅₀Si₂₀N₃₀", "what": "One extra Sb atom, put in turn into each cell's roomiest void and the roomiest that lies 4.5 Å or more from that, and the lowest way that was found out of the place in which it comes to rest. That can be the site of a host atom, which it has pushed away. These are single hops, often uphill or with neighbours moving too, and not a path across the film.", "method": "Plane-wave PAW DFT in our DFT code, in neutral cells at the host's own lattice, with a Gaussian smearing of 0.1 eV and no vibrational terms. r²SCAN relaxed the atoms to about 0.025 eV/Å, and ran climbing-image elastic bands to 0.06, at the one k-point (¼, ¼, ¼) and without the program's default test that a top has only one unstable direction. Its energies are single points with a search for lower electronic states, on a shifted 2×2×2 mesh, with a smooth cutoff centred on 510 eV, and are extrapolated to no smearing. PBEsol and RPBE have the same structures, scaled to the host's volume in that functional, with no relaxation or search of their own, so a very low barrier can come out negative. They start from r²SCAN's state, or for a foreign guest from V to Ni afresh, with a moment on it.", "search": "The learned potential PET-MAD-S 1.6 let the guest fall, up to six times, to any lower state that it found within 2 Å or behind a barrier under 0.3 eV. It then pulled it in up to 16 directions until it rested in a well 2 Å or more away, and relaxed up to six of those paths. r²SCAN ran up to four of the lowest. From r²SCAN's start, another learned potential then made bands to up to 32 points around the guest, and r²SCAN ran up to three of the lowest. Where r²SCAN met a lower start, both searches proposed again from there, for up to six rounds in all. r²SCAN's lowest band from the last start that moves the guest 1.8 Å or more is given, with any that ends in a well preferred. In 3 of the voids a like guest's result pointed to a much lower path or site, so its path, or its whole structure with this guest in its place, was tried too, with more rounds from any lower start. ", "definitions": "The solution energy is the cell's with the guest, less the host's and that of an atom of the guest's element. Where the host relaxed to a lower state once the guest was taken out, that state is the reference (host_settled_by_eV). The barrier is the path's top over its start, and the top over the element is the sum of those two. Any settling of the glass along the path counts in its top and end. An element's reference is its crystal, relaxed in each functional: rhombohedral Sb. A rate is (kT/h) exp(−barrier/kT), with that prefactor assumed, for a guest that is already at the start. It ignores the hop back, and so is no rate of diffusion. Neighbours lie within 0.45 Å of the sum of the two covalent radii. Charges and volumes are Bader's, and are null where the program warned of unstable basins at or beside the guest, and for Be, whose charges proved erratic. Moments are Hirshfeld's, and in a host that is otherwise no magnet a small one on the cell alone may be an artefact. atoms_near lists those within 3.6 Å of the guest, by their x, y and z from it in Å. band is at the one k-point, and gives each image's distance of the guest from its start in Å, and its energy in eV. Of the other bands, an unfinished one was usually stopped as too high, so its top is no saddle, and one to no well ends under 0.05 eV below its top. band's_warnings are the program's own codes. estimated_change_at_a_relaxed_volume_eV comes from the pressures and the bulk modulus, and isn't included in any value.", "lab_check": "This missed its check. It rests on three loose measurements of Cu's activation energy, with a mark of 25% on average. The last probably includes the energy of solution, and our mean top over the element is 58% under it. We found no value that we could use for amorphous Ta–N, Ta–Si–N, Ti–Si–N, W–N or a carbide. In 32 scored cases in metallic glasses the same barrier was on average 53% off, and too low in all. So these single hops' barriers and rates shouldn't be taken for those of long-range diffusion. No solution energy was checked.", "known_errors": "Sites differ, so in nitrides and carbides a case's mean solution energy has a standard error of about 0.24 eV (34% of its typical size), and its mean barrier one of 0.23 eV (18%). In other hosts those are 0.16 eV (26%) and 0.18 eV (16%). A missed path leaves a barrier too high, and a missed site leaves a solution energy too high and usually its barrier too low. A settling of the glass that no run exposed counts as binding, and leaves a solution energy too low. The later rounds of the search lowered the first round's top by over 0.1 eV in 161 of 791 voids. In 5% of hops the motion across the top is chiefly the host's, so the barrier of the guest's own step may differ. In 15 cases, a search twice as hard from another seed moved 90 solution energies by a mean of 0.24 eV (31% of their mean size): 22 down and 14 up by over 0.1 eV, and at worst by 2.0. It moved 88 barriers by a mean of 0.29 eV (22% of their mean size): 22 down and 24 up by over 0.1 eV, and at worst by 2.5. It moved those 15 cases' mean barriers by a mean of 0.16 eV (12% of their mean size). Going from the one k-point to the mesh moved 1309 barriers of voids and vacancies by a mean of 0.05 eV (5% of their mean size), and a 3×3×3 mesh then moved 16 voids' barriers by a mean of 0.02 eV (1% of their mean size). VASP's r²SCAN, on the same structures, differed from 23 barriers by a mean of 0.005 eV (0.5% of their mean size). The test of a top's order left 13 voids' barriers unchanged, 12 of them in metallic glasses. Three more, in trial cells of nitrides, gave no comparison, as the repeat found a lower start. No larger cell was tried.", "the_host": {"cells": "3 periodic cells with no surface, chosen from four or five for a low energy and no strong Bragg peak, though so small a cell can be partly ordered or demixed. Learned potentials quenched them from the melt (NEP89, under 1 GPa, at about 9, 30 and 100 K/ps), with springs to keep hot anions from pairing. The learned PET-MAD-S 1.6 annealed each briefly and kept whichever of 750 or more local disturbances, swaps of unlike atoms among them, lowered it, and r²SCAN relaxed it to about zero stress. Such a glass can still settle further, and a deposited film can be more porous, less pure or crystalline.", "atoms_in_a_cell": {"N": 33, "Si": 22, "Ta": 55}, "in_r²SCAN_without_spin": {"density_g_cm3": 12.28, "one_cell's_rough_bulk_modulus_GPa": 220, "states_at_the_Fermi_level_per_eV_and_atom": 0.37, "mean_Bader_charges_e": {"N": -1.72, "Si": -0.85, "Ta": 1.37}}}, "over_the_voids": {"solution_energy_eV": {"count": 6, "mean": {"PBEsol": 1.28, "RPBE": 1.44}, "r²SCAN's_range": [0.52], "r²SCAN's_standard_error": 0.35, "methods'_agreement_beyond_0.05_eV": {"on_each_member's_sign": {"agree": 6, "disagree": 0}, "on_each_pair's_order": {"agree": 14, "disagree": 1}}}, "barrier_eV": {"count": 6, "mean": {"r²SCAN": 2.17, "PBEsol": 1.87, "RPBE": 1.9}, "r²SCAN's_range": [1.33, 2.86], "r²SCAN's_standard_error": 0.23, "methods'_agreement_beyond_0.05_eV": {"on_each_member's_sign": {"agree": 6, "disagree": 0}, "on_each_pair's_order": {"agree": 14, "disagree": 0, "too_close_to_tell": 1}}}, "top_over_the_element_eV": {"count": 6, "mean": {"r²SCAN": 3.59, "PBEsol": 3.15, "RPBE": 3.35}, "r²SCAN's_standard_error": 0.47, "methods'_agreement_beyond_0.05_eV": {"on_each_member's_sign": {"agree": 6, "disagree": 0}, "on_each_pair's_order": {"agree": 15, "disagree": 0}}}}, "voids": [{"cell": 1, "solution_energy_eV": {"r²SCAN": 1.14, "PBEsol": 0.92, "RPBE": 1.16}, "barrier_eV": {"r²SCAN": 1.75, "PBEsol": 1.52, "RPBE": 1.51}, "top_over_the_element_eV": {"r²SCAN": 2.89, "PBEsol": 2.45, "RPBE": 2.66}, "end_over_start_eV": {"r²SCAN": 1.61, "PBEsol": 1.45, "RPBE": 1.43}, "log10_of_the_hop's_rate_per_s": {"100 °C": {"r²SCAN": -10.7, "PBEsol": -7.7, "RPBE": -7.5, "spread": 3.2}, "400 °C": {"r²SCAN": 0.1, "PBEsol": 1.7, "RPBE": 1.9, "spread": 1.8}}, "in_r²SCAN": {"start's_distance_from_the_void_Å": 0.5, "at_the_start": {"neighbours": {"Si": {"count": 2, "shortest_Å": 2.56, "mean_Å": 2.6}, "Ta": {"count": 4, "shortest_Å": 2.72, "mean_Å": 2.82}}, "charge_e": -0.51, "volume_Å³": 22.4, "moment_μB": 0.0, "atoms_near": "Si -0.52 -0.64 -2.43; Si 1.39 1.28 1.83; Ta -1.61 0.47 2.14; Ta 2.08 0.49 -1.74; Ta 0.92 -1.56 2.10; Si -1.41 -2.27 1.25; Ta -0.07 3.04 0.02; N -1.62 2.23 -1.31; Si 2.92 -1.11 0.20; N 1.12 2.49 -1.71; N -1.58 2.51 1.44; Si -3.45 -0.25 0.27; Ta -2.83 0.65 -2.10"}, "host_atoms_displaced_over_1_Å_at_the_start": {"Si": 1}, "rise_in_the_cell's_pressure_on_insertion_GPa": 2.87, "estimated_change_at_a_relaxed_volume_eV": {"solution_energy": -0.16, "barrier": -0.02}, "at_the_top": {"neighbours": {"Si": {"count": 3, "shortest_Å": 2.57, "mean_Å": 2.69}, "Ta": {"count": 5, "shortest_Å": 2.79, "mean_Å": 3.06}}, "charge_e": null, "moment_μB": 0.0}, "moving_most_across_the_top": "Si, 3.0 Å from the guest", "at_the_end": {"neighbours": {"Si": {"count": 2, "shortest_Å": 2.63, "mean_Å": 2.64}, "Ta": {"count": 7, "shortest_Å": 2.68, "mean_Å": 3.06}}, "charge_e": -0.45, "volume_Å³": 22.8, "moment_μB": 0.0}, "jump_Å": 2.67, "neighbours_left_behind": 5, "other_atoms_that_moved_over_1_Å": ["Si 1.8"], "band": [[0.0, 0.0], [0.0, 0.11], [0.2, 0.27], [0.6, 0.72], [1.2, 1.33], [1.6, 1.46], [1.8, 1.53], [2.0, 1.62], [2.1, 1.6], [2.5, 1.59], [2.7, 1.55]], "other_bands'_tops_eV": ["2.06 (unfinished)", "4.24 (unfinished)", "4.00 (unfinished)"], "moved_with_spin": false, "rise_in_the_cell's_pressure_from_start_to_top_GPa": 0.15}}, {"cell": 1, "took_the_site_of_a_host_atom": "Si", "solution_energy_eV": {"r²SCAN": 0.52, "PBEsol": 0.57, "RPBE": 0.54}, "barrier_eV": {"r²SCAN": 2.6, "PBEsol": 2.18, "RPBE": 2.31}, "top_over_the_element_eV": {"r²SCAN": 3.12, "RPBE": 2.85}, "end_over_start_eV": {"r²SCAN": 1.93, "PBEsol": 1.45, "RPBE": 1.68}, "log10_of_the_hop's_rate_per_s": {"100 °C": {"r²SCAN": -22.2, "PBEsol": -16.6, "RPBE": -18.3, "spread": 5.6}, "400 °C": {"r²SCAN": -6.3, "PBEsol": -3.2, "RPBE": -4.1, "spread": 3.1}}, "in_r²SCAN": {"start's_distance_from_the_void_Å": 1.7, "at_the_start": {"neighbours": {"Si": {"count": 1, "shortest_Å": 2.91, "mean_Å": 2.91}, "Ta": {"count": 7, "shortest_Å": 2.77, "mean_Å": 2.99}}, "charge_e": -0.8, "volume_Å³": 25.2, "moment_μB": 0.0}, "host_atoms_displaced_over_1_Å_at_the_start": {"Si": 4, "Ta": 1}, "rise_in_the_cell's_pressure_on_insertion_GPa": 3.11, "estimated_change_at_a_relaxed_volume_eV": {"solution_energy": -0.19, "barrier": -0.07}, "at_the_top": {"neighbours": {"Ta": {"count": 5, "shortest_Å": 2.62, "mean_Å": 3.0}}, "charge_e": -0.64, "volume_Å³": 28.1, "moment_μB": 0.0, "atoms_near": "Ta 1.44 1.65 -1.44; Ta -1.74 -1.12 1.65; Ta -0.38 -2.93 -0.22; N -0.09 -2.37 1.87; Si 1.76 -0.70 -2.64; Ta -0.51 1.65 2.89; Ta 1.20 3.04 0.95; N -0.18 2.36 -2.48; Si 2.70 -0.96 1.94; N -0.93 3.09 1.31; Ta 3.16 -1.67 -0.39"}, "moving_most_across_the_top": "the guest", "at_the_end": {"neighbours": {"Ta": {"count": 7, "shortest_Å": 2.72, "mean_Å": 2.93}}, "charge_e": -0.82, "volume_Å³": 26.7, "moment_μB": 0.0}, "jump_Å": 2.32, "neighbours_left_behind": 6, "other_atoms_that_moved_over_1_Å": ["Si 2.9", "Si 1.1"], "band": [[0.0, 0.0], [0.0, 0.35], [0.1, 0.29], [0.1, 0.42], [0.2, 0.45], [0.1, 0.7], [0.2, 1.76], [0.4, 2.19], [1.1, 2.53], [2.1, 1.99], [2.3, 1.84]], "other_bands'_tops_eV": ["3.83", "3.44 (unfinished)", "3.55 (unfinished)", "4.44 (unfinished)", "4.62 (unfinished)", "5.46 (unfinished)"], "moved_with_spin": false, "rise_in_the_cell's_pressure_from_start_to_top_GPa": 0.53}}, {"cell": 2, "doubts": ["Some of these results are doubtful; see the notes after them."], "barrier_eV": {"r²SCAN": 1.33, "PBEsol": 0.96, "RPBE": 0.99}, "end_over_start_eV": {"r²SCAN": 0.79, "PBEsol": 0.55, "RPBE": 0.58}, "log10_of_the_hop's_rate_per_s": {"100 °C": {"r²SCAN": -5.0, "PBEsol": 0.0, "RPBE": -0.5, "spread": 5.0}, "400 °C": {"r²SCAN": 3.2, "PBEsol": 6.0, "RPBE": 5.7, "spread": 2.8}}, "host_settled_by_eV": {"r²SCAN": 0.88}, "in_r²SCAN": {"start's_distance_from_the_void_Å": 0.7, "at_the_start": {"neighbours": {"Si": {"count": 2, "shortest_Å": 2.52, "mean_Å": 2.67}, "Ta": {"count": 7, "shortest_Å": 2.75, "mean_Å": 2.93}}, "charge_e": -0.68, "volume_Å³": 22.1, "moment_μB": 0.0}, "host_atoms_displaced_over_1_Å_at_the_start": {"N": 6, "Si": 1}, "rise_in_the_cell's_pressure_on_insertion_GPa": 1.91, "estimated_change_at_a_relaxed_volume_eV": {"solution_energy": -0.16, "barrier": -0.09}, "at_the_top": {"neighbours": {"Si": {"count": 1, "shortest_Å": 2.51, "mean_Å": 2.51}, "Ta": {"count": 7, "shortest_Å": 2.71, "mean_Å": 3.07}}, "charge_e": -0.52, "volume_Å³": 22.7, "moment_μB": 0.0, "atoms_near": "Si 1.58 0.34 -1.92; N -1.86 -1.02 -1.65; Ta 0.42 -0.36 2.66; Ta -2.32 -1.38 0.46; Ta 2.33 1.34 0.55; Ta -2.19 1.11 -1.62; Si -1.41 2.64 0.30; N -1.79 -0.85 2.44; N 1.54 1.39 2.39; Si 0.30 -3.04 1.21; N -3.28 0.34 0.28; Ta -0.82 -2.90 -1.44; N 3.45 -0.34 0.43; Ta -0.65 -0.75 -3.36; Ta 2.66 -2.15 0.91"}, "moving_most_across_the_top": "the guest", "at_the_end": {"neighbours": {"Si": {"count": 2, "shortest_Å": 2.54, "mean_Å": 2.62}, "Ta": {"count": 7, "shortest_Å": 2.66, "mean_Å": 3.0}}, "charge_e": -0.64, "volume_Å³": 22.7, "moment_μB": 0.0}, "jump_Å": 1.93, "neighbours_left_behind": 5, "other_atoms_that_moved_over_1_Å": ["N 1.4"], "band": [[0.0, 0.0], [0.1, 0.07], [0.1, 0.43], [0.5, 0.93], [1.1, 1.4], [1.6, 1.11], [1.9, 0.83]], "other_bands'_tops_eV": ["2.04", "2.38", "5.86 (unfinished)", "2.22 (unfinished)"], "moved_with_spin": false, "rise_in_the_cell's_pressure_from_start_to_top_GPa": 0.66}, "notes_on_the_results": {"doubts": ["The host settled by 0.9 eV around this guest, so its cell is no longer quite the one that other guests met."]}}, {"cell": 2, "took_the_site_of_a_host_atom": "Si", "solution_energy_eV": {"r²SCAN": 1.73, "PBEsol": 1.54, "RPBE": 1.62}, "barrier_eV": {"r²SCAN": 2.86, "PBEsol": 2.73, "RPBE": 2.54}, "top_over_the_element_eV": {"r²SCAN": 4.59, "PBEsol": 4.27, "RPBE": 4.16}, "end_over_start_eV": {"r²SCAN": 2.0, "PBEsol": 2.14, "RPBE": 1.89}, "log10_of_the_hop's_rate_per_s": {"100 °C": {"r²SCAN": -25.7, "PBEsol": -24.0, "RPBE": -21.4, "spread": 4.3}, "400 °C": {"r²SCAN": -8.3, "PBEsol": -7.3, "RPBE": -5.9, "spread": 2.4}}, "in_r²SCAN": {"start's_distance_from_the_void_Å": 2.2, "at_the_start": {"neighbours": {"Si": {"count": 2, "shortest_Å": 2.62, "mean_Å": 2.67}, "Ta": {"count": 6, "shortest_Å": 2.8, "mean_Å": 2.89}}, "charge_e": -0.74, "volume_Å³": 23.5, "moment_μB": 0.0}, "host_atoms_displaced_over_1_Å_at_the_start": {"Si": 1}, "rise_in_the_cell's_pressure_on_insertion_GPa": 3.49, "estimated_change_at_a_relaxed_volume_eV": {"solution_energy": -0.27, "barrier": -0.15}, "at_the_top": {"neighbours": {"Si": {"count": 3, "shortest_Å": 2.65, "mean_Å": 2.83}, "Ta": {"count": 5, "shortest_Å": 2.6, "mean_Å": 2.81}}, "charge_e": -0.49, "volume_Å³": 22.1, "moment_μB": 0.0}, "moving_most_across_the_top": "the guest", "at_the_end": {"neighbours": {"Si": {"count": 1, "shortest_Å": 2.53, "mean_Å": 2.53}, "Ta": {"count": 6, "shortest_Å": 2.67, "mean_Å": 2.88}}, "charge_e": -0.49, "volume_Å³": 21.8, "moment_μB": 0.0}, "jump_Å": 2.99, "neighbours_left_behind": 5, "other_atoms_that_moved_over_1_Å": ["Si 2.5", "Si 1.4", "Ta 1.4"], "band": [[0.0, 0.0], [0.2, 0.49], [0.6, 1.9], [1.0, 2.9], [1.4, 2.95], [1.7, 2.89], [2.0, 2.8], [2.2, 2.66], [2.4, 2.54], [2.6, 2.34], [3.0, 2.2]], "other_bands'_tops_eV": ["2.95", "3.09 (unfinished)", "3.20 (unfinished)"], "moved_with_spin": false, "rise_in_the_cell's_pressure_from_start_to_top_GPa": 0.88}}, {"cell": 3, "solution_energy_eV": {"r²SCAN": 1.81, "PBEsol": 1.63, "RPBE": 1.82}, "barrier_eV": {"r²SCAN": 2.27, "PBEsol": 2.2, "RPBE": 2.1}, "top_over_the_element_eV": {"r²SCAN": 4.08, "PBEsol": 3.82, "RPBE": 3.92}, "end_over_start_eV": {"r²SCAN": 2.2, "PBEsol": 2.2, "RPBE": 2.07}, "log10_of_the_hop's_rate_per_s": {"100 °C": {"r²SCAN": -17.8, "PBEsol": -16.8, "RPBE": -15.5, "spread": 2.3}, "400 °C": {"r²SCAN": -3.8, "PBEsol": -3.3, "RPBE": -2.6, "spread": 1.2}}, "in_r²SCAN": {"start's_distance_from_the_void_Å": 2.3, "at_the_start": {"neighbours": {"Ta": {"count": 7, "shortest_Å": 2.79, "mean_Å": 3.05}}, "charge_e": -0.48, "volume_Å³": 25.5, "moment_μB": 0.0}, "host_atoms_displaced_over_1_Å_at_the_start": {"N": 4, "Ta": 3}, "rise_in_the_cell's_pressure_on_insertion_GPa": 3.73, "estimated_change_at_a_relaxed_volume_eV": {"solution_energy": -0.31, "barrier": -0.15}, "at_the_top": {"neighbours": {"Ta": {"count": 5, "shortest_Å": 2.7, "mean_Å": 2.9}}, "charge_e": -0.72, "volume_Å³": 28.3, "moment_μB": 0.0}, "moving_most_across_the_top": "Si, 3.2 Å from the guest", "at_the_end": {"neighbours": {"Ta": {"count": 6, "shortest_Å": 2.69, "mean_Å": 2.96}}, "charge_e": -0.8, "volume_Å³": 28.7, "moment_μB": 0.0}, "jump_Å": 2.19, "neighbours_left_behind": 5, "other_atoms_that_moved_over_1_Å": ["Si 2.4", "Ta 1.3"], "band": [[0.0, 0.0], [0.5, 0.27], [1.0, 0.32], [1.2, 0.38], [1.5, 0.62], [1.5, 0.94], [1.6, 1.18], [1.7, 1.65], [1.8, 2.04], [2.0, 2.21], [2.2, 2.15]], "other_bands'_tops_eV": ["3.05", "3.26", "6.84 (unfinished)"], "moved_with_spin": false, "rise_in_the_cell's_pressure_from_start_to_top_GPa": 0.85}}, {"cell": 3, "took_the_site_of_a_host_atom": "Si", "barrier_eV": {"PBEsol": 1.61, "RPBE": 1.97}, "end_over_start_eV": {"PBEsol": 1.54, "RPBE": 1.68}, "log10_of_the_hop's_rate_per_s": {"100 °C": {"r²SCAN": -17.0, "PBEsol": -8.9, "RPBE": -13.7, "spread": 8.1}, "400 °C": {"r²SCAN": -3.4, "PBEsol": 1.1, "RPBE": -1.6, "spread": 4.5}}, "in_r²SCAN": {"start's_distance_from_the_void_Å": 2.4, "at_the_start": {"neighbours": {"Si": {"count": 2, "shortest_Å": 2.65, "mean_Å": 2.74}, "Ta": {"count": 5, "shortest_Å": 2.7, "mean_Å": 2.83}}, "charge_e": -0.66, "volume_Å³": 24.6, "moment_μB": 0.0}, "host_atoms_displaced_over_1_Å_at_the_start": {"Si": 3, "Ta": 3}, "rise_in_the_cell's_pressure_on_insertion_GPa": 3.45, "estimated_change_at_a_relaxed_volume_eV": {"solution_energy": -0.27, "barrier": -0.02}, "at_the_top": {"neighbours": {"Si": {"count": 1, "shortest_Å": 2.56, "mean_Å": 2.56}, "Ta": {"count": 6, "shortest_Å": 2.67, "mean_Å": 2.94}}, "charge_e": -0.85, "volume_Å³": 27.1, "moment_μB": 0.0}, "moving_most_across_the_top": "the guest", "at_the_end": {"neighbours": {"Si": {"count": 1, "shortest_Å": 2.59, "mean_Å": 2.59}, "Ta": {"count": 6, "shortest_Å": 2.6, "mean_Å": 2.96}}, "charge_e": -0.65, "volume_Å³": 25.7, "moment_μB": 0.0}, "jump_Å": 2.23, "neighbours_left_behind": 2, "other_atoms_that_moved_over_1_Å": ["Ta 1.9", "N 1.4"], "band": [[0.0, 0.0], [0.0, 0.11], [0.1, 0.8], [0.1, 1.29], [0.4, 1.61], [0.8, 1.84], [0.7, 2.06], [0.9, 2.19], [1.4, 2.28], [2.0, 2.08], [2.2, 1.95]], "other_bands'_tops_eV": ["2.34", "2.49 (unfinished)", "2.84 (unfinished)", "3.17 (unfinished)", "2.41 (unfinished)"], "moved_with_spin": false, "rise_in_the_cell's_pressure_from_start_to_top_GPa": 0.15}}], "run_times": ["a search for paths on the learned potential PET-MAD-S 1.6 (111 atoms): 2,952 s on 16 vCPUs (Intel Xeon).", "r²SCAN relaxations and elastic bands in our DFT code, for a guest in a void, 29 runs (111 atoms): 28 to 114 s each on one H100.", "searches for saddles and their ends with a learned potential, and not DFT, 12 runs (111 atoms): 34 to 143 s each on one shared H100.", "searches for lower electronic states, and single points in r²SCAN, PBEsol and RPBE, in our DFT code, 7 runs (110 to 111 atoms): 39 to 119 s each on one H100.", "a search for paths on the learned potential PET-MAD-S 1.6, 7 runs (111 atoms): 1,173 to 3,001 s each on 4 vCPUs (AMD EPYC, Intel Xeon).", "r²SCAN relaxation of an element's crystal in our DFT code (2 atoms): 18 s on 8 vCPUs (AMD EPYC).", "PBEsol relaxation of an element's crystal in our DFT code (2 atoms): 12 s on 8 vCPUs (AMD EPYC).", "RPBE relaxation of an element's crystal in our DFT code (2 atoms): 16 s on 8 vCPUs (AMD EPYC).", "searches for lower electronic states, and single points in r²SCAN, PBEsol and RPBE, in our DFT code, 3 runs (110 atoms): 40 to 50 s each on one H200."]}